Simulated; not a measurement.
{"formula": "LiTlMoCl6", "space_group": "C2", "property": "Bader charges", "method": {"name": "r²SCAN+U+rVV10 (U = 2.7 eV on Mo), with Bader's analysis of the density", "program": "our DFT code", "known_error": "In our tests on over 100 crystals, our DFT code's and VASP's mean charges of an element differed by 0.01 e in the median, and by about 0.3 e at most, in perchlorates, where our DFT code's match a calculation with all the electrons."}, "notes": ["Sites are numbered by element in the order of the structure's list, and are given only where an element's atoms differ by 0.05 e or more.", "A Bader charge is not an oxidation state: in a salt it's usually smaller, and in an alloy it also counts how the atoms share the space.", "Our own script averages the atoms' charges, and gives any maximum of the density on a bond between two like atoms of a non-metal or metalloid to those atoms.", "The values leave out spin–orbit coupling.", "The remaining notes are on the crystal's structure and ground state.", "r²SCAN+U+rVV10 can choose the wrong magnetic order, or give one to a crystal that really has none.", "With a U, an order of the d orbitals can distort a crystal far more than it really does."], "caution": "The crystal's structure or ground state is in some doubt; see the notes after the results.", "values": {"mean_charges_e": {"Li": 0.91, "Tl": 0.81, "Mo": 2.0, "Cl": -0.62}, "charges_of_unlike_sites_e": {"Cl1": -0.63, "Cl2": -0.59, "Cl3": -0.65}, "mean_basin_volumes_Å3": {"Li": 3.5, "Tl": 31.8, "Mo": 12.5, "Cl": 31.2}}, "structure": {"cell": {"a": 6.485, "b": 11.06, "c": 6.738, "beta": 91.35}, "sites": [["Li", "2a", 0, 0, 0], ["Tl", "2b", 0, 0.324, 0.5], ["Mo", "2a", 0, 0.6593, 0], ["Cl", "4c", 0.1279, 0.8231, 0.2048], ["Cl", "4c", 0.179, 0.5218, 0.2102], ["Cl", "4c", 0.1986, 0.1472, 0.2072]], "relaxed_in": "r²SCAN+U+rVV10 (U = 2.7 eV on Mo)", "starting_structure": "a calculated one from the Alexandria database"}, "ground_state": {"method": "r²SCAN+U+rVV10", "program": "our DFT code", "energy_above_hull_meV_per_atom": 65, "magnetic_order": "ferromagnetic", "kind_of_order_is_decided_in_this_method": false}, "notes_on_the_results": {"notes": ["The basins leave out 3% of the cell, where the density is under 0.001 electrons per bohr³.", "The remaining notes are on the crystal's structure and ground state.", "The crystal's relaxation began in space group P312 with 9 atoms in the primitive cell, and didn't keep that symmetry.", "The magnetic order is undecided, since the lowest states are too close to rank with confidence.", "The gap depends on the order: in r²SCAN+U+rVV10 and on the same k-points, another state, with opposed spins and no net moment, has a gap that is 0.23 eV wider.", "The gap in r²SCAN+U+rVV10 may be too narrow, but a U on Mo or W can also open a gap in a crystal that is really a metal."]}, "run_times": {"this_property": ["Our DFT code, r²SCAN+U+rVV10 single point with Bader charges (9 atoms, 192 k-points, spin-polarised): 44 s on 16 vCPUs (Intel Xeon)."]}}